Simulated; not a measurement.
{"formula": "La2CuPtO6", "space_group": "P2_1/m", "property": "band gap", "method": {"name": "HSE06, without phonons or spin–orbit coupling, but for the values that name the coupling", "program": "dft", "known_error": "In our tests on nine magnetic oxides of copper, HSE06's gap was always wider than the measured one, by 1.4 eV on average."}, "notes": ["Whether the gap is direct is judged in the zone of the magnetic cell, which is twice as large as the crystal's primitive cell and folds its bands.", "That is with the moments along c, and is only an estimate, since a magnet's band edges may be other states in the two methods.", "The remaining notes are on the crystal's structure and ground state.", "r²SCAN can choose the wrong magnetic order, or give one to a crystal that really has none."], "structure": {"cell": {"a": 7.653, "b": 7.641, "c": 8.598, "beta": 90.91}, "sites": [["La", "2e", 0.2149, 0.25, 0.2472], ["La", "2e", 0.2297, 0.25, 0.8007], ["La", "2e", 0.7225, 0.25, 0.7863], ["La", "2e", 0.7247, 0.25, 0.2313], ["Cu", "2a", 0, 0, 0], ["Cu", "2b", 0.5, 0, 0], ["Pt", "2c", 0, 0, 0.5], ["Pt", "2d", 0.5, 0, 0.5], ["O", "2e", 0.0805, 0.25, 0.5389], ["O", "2e", 0.4798, 0.25, 0.4194], ["O", "2e", 0.5344, 0.25, 0.0114], ["O", "2e", 0.9621, 0.25, 0.9786], ["O", "4f", 0.0436, 0.5406, 0.7307], ["O", "4f", 0.2484, 0.5387, 0.4251], ["O", "4f", 0.2501, 0.0369, 0.033], ["O", "4f", 0.4524, 0.0438, 0.729]], "relaxed_in": "r²SCAN", "starting_structure": "a guess, made by putting other elements into another crystal's structure, and relaxing or resizing it with learned potentials"}, "values": {"band_gap_eV": 2.21, "gap_type": "indirect", "least_direct_gap_eV": 2.37, "band_gap_with_spin_orbit_eV": 2.22, "sizes_of_the_largest_moments_within_atomic_spheres_μB": {"Cu": 0.69}}, "ground_state": {"method": "r²SCAN", "program": "dft", "energy_above_hull_meV_per_atom": 0, "band_gap_eV": 0.94, "band_gap_with_spin_orbit_eV": 0.95, "magnetic_order": "antiferromagnetic"}, "notes_on_the_results": {"notes": ["The gap with spin–orbit coupling is HSE06's, plus the 0.01 eV that the coupling adds to the gap in r²SCAN on this structure."]}, "run_times": {"this_property": ["HSE06 single point with band energies (80 atoms, 9 k-points, bands at 3 k-points, spin-polarised): 2.4 min on 32 vCPUs (AMD EPYC)."]}}